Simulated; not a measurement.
{"formula": "Nb3IrPt2", "space_group": "P4/mmm", "property": "plasma frequency and Fermi velocity", "method": {"name": "r²SCAN", "program": "The DFT code and BoltzTraP2 26.3.1", "known_error": "In our tests on 28 metals, its plasma frequencies missed the measured ones by 13% in the median and were mostly too high, most of all in the magnets Fe and FeSn, at 1.7 and 2.6 times the measured."}, "notes": ["BoltzTraP2 interpolated the bands from 507 irreducible k-points. The sums over the Fermi surface are at 300 K, without spin–orbit coupling. The plasma frequency is Drude's, unscreened. All electrons are taken to have one mean free path λ, which isn't calculated. Correlations that make electrons heavier are left out."], "values": {"plasma_frequency_eV": 6.27, "rms_fermi_velocity_1e5_m_per_s": 6.29, "resistivity_times_mean_free_path_1e-16_ohm_m2": 8.29, "lowest_plasma_frequency_eV": 4.68, "highest_plasma_frequency_eV": 6.93, "resistivity_times_mean_free_path_along_best_axis_1e-16_ohm_m2": 6.7, "resistivity_times_mean_free_path_along_worst_axis_1e-16_ohm_m2": 15.9}, "structure": {"cell": {"a": 2.821, "c": 12.109}, "sites": [["Nb", "1a", 0, 0, 0], ["Nb", "2g", 0, 0, 0.34], ["Ir", "1d", 0.5, 0.5, 0.5], ["Pt", "2h", 0.5, 0.5, 0.1675]], "relaxed_in": "r²SCAN", "starting_structure": "a calculated one from the Alexandria database"}, "ground_state": {"method": "r²SCAN", "program": "dft", "energy_above_hull_meV_per_atom": 0, "magnetic_order": "none"}, "notes_on_the_results": {"notes": ["The plasma frequency is 6.93 eV in the ab plane and 4.68 along c, with a root mean square of 6.27. On their own k-mesh, these sums have 0.61 states per eV and atom at the Fermi level.", "The resistivity times λ is 6.70 × 10⁻¹⁶ Ω m² in the ab plane and 15.9 along c, with a harmonic mean of 8.29."]}, "run_times": {"this_property": ["r²SCAN single point with band energies, 4 runs (6 atoms, 484 k-points): from 7 s (bands at 90 k-points) to 29 s (bands at 320 k-points) on 4 vCPUs (AMD EPYC), summing to 83 s.", "r²SCAN single point with band energies (6 atoms, 484 k-points, bands at 507 k-points): 10 s on 16 vCPUs (AMD EPYC).", "BoltzTraP2, band interpolation and Boltzmann transport, 3 runs (6 atoms): from 18 s (9 bands, 90 irreducible k-points) to 20 s (10 bands, 220 irreducible k-points) on 4 vCPUs (Intel Xeon), summing to 56 s.", "Together these used 12 vCPU-minutes."]}}